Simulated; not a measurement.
{"defect": "a dangling bond on O, backed by one Si", "passivant": "Cl in place of the O", "place": "5.4 Å into the amorphous SiO₂ from interface 1, Si(001) under SiO₂", "stack": "SiO₂ on Si(001) (model 3)", "series": ["one dangling bond's passivants (at H115, a dangling bond on O, backed by one Si) in a stack of SiO₂ on Si(001) (model 3), by the passivant", "Cl in place of the X (X is the site's own atom), at the dangling bond that H115 leaves in a stack of SiO₂ on Si(001) (model 3), and in stacks of the same bonding, by the channel's share of Ge"], "model": "The clean cell has 208 atoms and is 10.9 × 10.9 Å in the plane. It repeats 18 Å of Si and 12 Å of amorphous SiO₂, with no vacuum. In the plane the Si has r²SCAN's lattice constant (a = 5.444 Å). The film is one small, fully bonded network of about 2.2 g/cm³, which stands in for the glass. The channel's atoms with one, two and three bonds to O number 2, 5 and 2 at interface 1, and 2, 5 and 0 at interface 2. The cell is one of 48 networks that were annealed by switching bonds under a model of springs, with six H atoms on chosen sorts of site. The learned potential PET-MAD relaxed the lowest, and r²SCAN chose among eight for a low energy, a clean gap, a small field in the channel and a usual density. The cell was aged until 47 anneals and pushes with PET-MAD proposed nothing that r²SCAN put 0.01 eV lower. r²SCAN then relaxed its atoms and its period. A real interface has many local structures, and this is only one. The disorder of so small a cell leaves a built-in field of about 0.5 V/nm in the film, in HSE06, which shifts its levels with depth.", "method": "Plane-wave PAW DFT in our DFT code, with waves that fade out about a cutoff of 510 eV and end at 561, the one k-point (¼, ¼, ¼) and 0.01 eV of Gaussian smearing. The meta-GGA r²SCAN and the screened hybrid HSE06 each relaxed all the atoms, at a fixed lattice. The learned potential PET-MAD, which knows no charge, relaxed 11 starts of the bare defect and 11 with the passivant, and proposed their forms. Rough neutral single points, and then the relaxed states' orbitals, suggested which charges could be stable with the Fermi level between about -1.6 and 2.7 eV on HSE06's scale below. No charge past ±4 was tried, nor past ±2 in a cell that differs from the clean one only by an O atom or an added H. r²SCAN relaxed the likeliest forms, and any that were built by rule, with the charge +1, 0 or −1 when bare and 0 with the passivant. HSE06 relaxed the lowest of them, and further starts. Each charge's lowest state was then solved again with a free spin and a search for lower electronic states. A charge counts only if it stays at the defect, and its periodic images are removed by this study's own solution of Komsa and Pasquarello's model for layered dielectrics. The single points are only of the charges that HSE06 holds. So small a cell can't show a shallow level. A layer's band edges are calculated apart, in the same functional on a k-mesh, and lined up by the potential at its inner atoms. They are the bulk material's, and lack a thin layer's confinement, though a monolayer's are those of the lone sheet. A crystal's have r²SCAN's shift from spin–orbit coupling, which nothing else has, and a glass's lie in the tails of its bands. No energy has vibrations or temperature.", "known_errors": "Against 10 measured activation energies of H₂'s reaction with dangling bonds and of the H's loss, with zero-point terms, HSE06 was 0.35 eV off on average (16% of their size). That missed our marks, but beat predicting no change between like cases. The others' mean misses were: HISS 0.36 eV (17%), r²SCAN 0.39 eV (18%). At the Si and Ge of a channel, its barriers counted from H₂ in the gas were on average 0.33 eV too low (21%), and its energies to free an H atom 0.48 eV too high (18%). Some of the measured barriers count from H₂ dissolved in the oxide, which could move that first error by 0.1 eV (6%) either way. Those are all in Si, SiGe, SiC or SiO₂, and no other material's, passivant's or step's energy was checked. r²SCAN's anharmonic X–H stretches were on average 2.6% from 12 measured ones, some of them on free surfaces. That failed our check, as it did no better between like cases than predicting no change. Against 10 measured levels of dangling bonds at Si and SiC under SiO₂, HSE06 was 0.58 eV off on average (28% of the gap). That failed our check, as it did no better between like cases than predicting no change. On Si its +1/0 levels were on average 0.31 eV too low (28%), and its 0/−1 levels 0.13 eV too high (12%). On SiC those of a C adatom over a second-layer C, which may not be the measured centre, were 2.01 eV too high (62%). Against 46 measured levels of main-group defects in bulk crystals, placed in the middle of such stacks' channels, HSE06 gave a value for 43, and was 0.13 eV off on average (7% of the gap). That missed our marks, but beat predicting no change between like cases. Against 24 measured levels of transition metals placed likewise, HSE06 was 0.18 eV off on average (13% of the gap). That passed our check. Against 9 measured levels in insulators, which are less surely assigned, HSE06 gave a value for 7, and was 0.54 eV off on average (8% of the insulator's calculated gap), mostly too low. That missed our marks, but beat predicting no change between like cases. Against 36 measured valence offsets at insulators, HSE06 was 0.73 eV off on average (36% of their size), mostly too low. That missed our marks, but beat predicting no change between like cases. HSE06's isotropic hyperfine couplings were a median of 22% from 9 measured ones. That missed our marks, but beat predicting no change between like cases. This stack's HSE06 barrier for holes from Si into amorphous SiO₂, as a mean over its interfaces, is 0.69 eV (15%) under the median of 4 laboratories' measurements. This stack's HSE06 barrier for electrons from the valence edge of Si into amorphous SiO₂, as a mean over its interfaces, is 0.55 eV (13%) under the median of 2 laboratories' measurements. A 4×4 k-mesh moved r²SCAN's formation energies of seven defects by up to 0.03 eV (about 1%) in a stack on Si that is 12 Å wide, and a Si vacancy's by 0.18 eV (about 5%) in one of 11 Å. The search for forms had one round unless the method says two, and it can miss a lower one, above all in a glass. After one round, a harder search put some charge over 0.1 eV lower in r²SCAN in 18 of 70 random defects, by 0.55 eV on average (19% of those formation energies) and up to 1.3. After two, a third round did so in 8 of 50 others, by 0.47 eV on average (23% of those formation energies) and up to 1.0. A state with fewer than two unpaired electrons had our DFT code's light search for lower electronic states, and its standard one lowered none of 180 such states. In 139 defects, VASP's r²SCAN levels on the same structures differed by 0.02 eV on average (0.8% of the first layer's HSE06 gap). In 73 cases drawn at random, a wider search from another seed found a passivated form over 0.1 eV lower in r²SCAN for 21, by up to 3.44 eV (74% of its binding energy). In 69 cases, VASP's r²SCAN binding energy on the same structures differed by 0.03 eV on average (0.5%).", "notes": ["Bare: The defect may have further levels in its own layer's wider gap, since a charge whose orbital lies in the bands of Si can't be kept on it here.", "Bare: At a level outside the gap of Si, one of the two charges would in time give its carrier to those bands. It stays at the defect here, since this thin cell's gap is wider or its own atoms hold it.", "With the passivant: No other charge was run, as no form had an orbital at the defect that could take one in that range. This cell can't show a shallow level.", "With the passivant: The defect may have further levels in its own layer's wider gap, since a charge whose orbital lies in the bands of Si can't be kept on it here."], "conventions": "Edges, levels and orbitals count from each functional's own valence edge of Si, where that layer comes nearest to the bare defect. A built-in field makes that edge vary with depth, which moves any energy that changes the charge. A binding energy is what it takes to remove the passivant, and a reaction energy is negative where passivation gives energy off. An energy at an edge or at mid-gap has the Fermi level there in Si, and each defect in its lowest held charge. Atoms keep their numbers in the clean stack, added ones follow those, and z runs across the layers. Each near atom is at its periodic image nearest the defect, so a bond may cross the cell's edge. An IAO charge is an atom's charge in our DFT code's intrinsic atomic orbitals.", "band_edges_eV": {"HSE06": {"Si": {"valence": 0.0, "conduction": 1.13}, "amorphous SiO₂": {"valence": -3.76, "conduction": 3.71}}, "HISS": {"Si": {"valence": 0.0, "conduction": 1.41}, "amorphous SiO₂": {"valence": -4.26, "conduction": 4.28}}, "TASK": {"Si": {"valence": 0.0, "conduction": 1.0}, "amorphous SiO₂": {"valence": -3.56, "conduction": 4.94}}, "r²SCAN": {"Si": {"valence": 0.0, "conduction": 0.76}, "amorphous SiO₂": {"valence": -3.17, "conduction": 3.19}}, "G₀W₀ from HSE06, in the bulk crystal, on HSE06's scale, with no like correction to the defect's levels": {"known_error": "G₀W₀'s edges aren't shown to be better than the hybrids'. It has no vertex terms or vibrations, its gap of Si is 1.41 eV, or 26% over the 1.12 measured at room temperature, and a start from r²SCAN made seven crystals' gaps 6 to 15% narrower.", "Si": {"valence": -0.55, "conduction": 0.86}}}, "reaction_energy_at_mid-gap_eV": {"exchanging atoms with Cl₂ molecules and O₂ molecules": {"HSE06": -0.51, "HISS": -0.55, "r²SCAN": -0.42}}, "effect on the gap of Si": {"bare, it has the charge −1 across the gap, as a fixed charge or an ionised acceptor; with the passivant, it is neutral across the gap": ["HSE06", "r²SCAN"], "bare, it has a deep level in the gap; with the passivant, it is neutral across the gap": ["HISS"]}, "lowest_held_charges_as_the_Fermi_level_rises_through_that_gap": {"bare": {"HSE06": ["−1"], "HISS": ["0", "−1"], "TASK": ["−1"], "r²SCAN": ["−1"]}, "passivated": {"HSE06": ["0"], "HISS": ["0"], "r²SCAN": ["0"]}}, "charge_transition_levels_eV": {"bare": {"0/−1": {"HSE06": -0.1, "HISS": 0.18, "TASK": -0.59}}, "passivated": "No deep level was found."}, "agreement_of_the_functionals": {"all_give_the_reaction_with_the_elements_one_sign": true, "all_give_one_effect_on_the_gap": false}, "bare_at_mid-gap_in_HSE06": [{"charge": "−1", "net_spin_moment_mu_B": 0, "atoms": [{"atom": "O114", "bonds_angstrom": {"Si124": 1.532}, "iao_charge": -1.06, "iao_charge_in_the_clean_stack": -0.86}], "largest_move_of_a_host_atom_angstrom": {"within 5 Å": 0.28, "beyond": 0.11}, "localised_orbitals": [{"eV": -1.67, "spin": "both", "filling": 1.0, "share_on_the_near_atoms": 0.95, "largest_shares": {"O114": 0.7}}, {"eV": -0.11, "spin": "both", "filling": 1.0, "share_on_the_near_atoms": 0.99, "largest_shares": {"O114": 0.84}}, {"eV": -0.09, "spin": "both", "filling": 1.0, "share_on_the_near_atoms": 0.99, "largest_shares": {"O114": 0.83}}], "included_correction_for_periodic_images_eV": 0.17}], "passivated_in_HSE06": [{"charge": "0", "net_spin_moment_mu_B": 0, "atoms": [{"atom": "Cl209", "bonds_angstrom": {"Si124": 2.029}, "iao_charge": -0.31}], "new_bonds_angstrom": {"Si124–Cl209": 2.03}, "largest_move_of_a_host_atom_angstrom": {"within 5 Å": 0.2, "beyond": 0.14}, "included_correction_for_periodic_images_eV": 0.0, "near_atoms_angstrom": {"Cl209": [0.0, 0.0, 0.0], "Si124": [0.28, 0.85, -1.82], "O177": [-0.84, 0.17, -2.76], "O157": [1.76, 0.51, -2.34], "O162": [-0.74, 0.29, 2.93], "O166": [0.05, 2.45, -1.82], "O148": [1.23, 1.93, 2.16], "O168": [1.95, 2.79, -0.15], "Si142": [0.54, 1.16, 3.38], "O192": [-0.83, -2.55, -2.58], "O158": [3.7, 0.07, -0.55], "Si138": [-1.52, -1.22, -3.22], "Si126": [0.81, 3.59, -0.95], "Si127": [3.22, -0.12, -2.08], "Si119": [2.41, 2.7, 1.38], "O150": [-3.05, -0.95, 2.2], "O149": [-3.67, -1.49, -0.24]}}], "run_times": ["r²SCAN relaxation in our DFT code, 7 runs (207 to 208 atoms): 37 to 241 s each on 16 vCPUs (AMD EPYC, Intel Xeon).", "search of the defect's forms with the learned potential PET-MAD, 2 runs (207 atoms): 105 to 137 s each on 16 vCPUs (AMD EPYC).", "r²SCAN single point with a search for lower states in our DFT code, 3 runs (207 to 208 atoms): 67 to 139 s each on 16 vCPUs (AMD EPYC).", "r²SCAN rough single points on the proposed forms in our DFT code, 2 runs (207 atoms): 38 to 50 s each on 16 vCPUs (AMD EPYC, Intel Xeon).", "HSE06 relaxation in our DFT code, 3 runs (207 to 208 atoms): 16 to 27 s each on one H200.", "HSE06 single point with a search for lower states in our DFT code, 3 runs (207 to 208 atoms): 27 to 42 s each on one H200.", "HSE06 relaxation in our DFT code (207 atoms): 42 s on one H100.", "HISS single point with a search for lower states in our DFT code (207 atoms): 73 s on one H100.", "HISS single point with a search for lower states in our DFT code, 2 runs (207 to 208 atoms): 46 to 50 s each on one H200.", "TASK single point with a search for lower states in our DFT code, 3 runs (207 to 208 atoms): 72 to 213 s each on 16 vCPUs (AMD EPYC).", "HSE06 relaxation in our DFT code (207 atoms): 206 s on 16 vCPUs (AMD EPYC).", "HSE06 single point with a search for lower states in our DFT code (207 atoms): 1,444 s on 16 vCPUs (Intel Xeon).", "HISS single point with a search for lower states in our DFT code (207 atoms): 1,436 s on 16 vCPUs (Intel Xeon)."]}